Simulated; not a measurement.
{"formula": "SmCuGa3", "space_group": "I4mm", "property": "orbital make-up of the electronic states", "method": {"name": "r²SCAN, with Löwdin's projections of the states", "program": "our DFT code", "known_error": "In our tests on 61 crystals, our DFT code and VASP agreed within 0.05 eV on a centre and 1 point on a share nine times in ten, but another choice of orbitals often changes a share by 10 to 60% of itself, and typically moves a centre by 0.1 eV, or by 0.3 for an early metal's d and 0.7 for a metal's p."}, "notes": ["Our DFT code projects the states on free atoms' orbitals, made orthogonal by Löwdin's method, and our own script averages over energy, so counts and shares are approximate.", "A shell's centre is the mean energy of the middle 80% of its filled states, over all its element's atoms, and its marks are the means around their 10% and 90% points. Its count includes its share of the bonds, so a formally empty shell has one too.", "Energies are from the Fermi level, and states are counted down to −12 eV, or −17 for Sm 5d, Ga 4s and Ga 4p. A shell may have gaps between its marks, so its centre is a mean and needn't be a level. Weight in a distant band can pull a mark far out, and the centre too.", "Densities of states are of both spins, and are converged to about 5%, except beside narrow peaks and in dips. Those at the Fermi level are averaged over about 0.1 eV, so beside a steep edge they take in its tail.", "The rest of the states lies in shells that aren't named, such as most elements' outer s, or in no orbital, as between the atoms. Most metals' empty p shells aren't projected on, so their neighbours' counts and shares take in part of that weight.", "The d shell of Sm is wide enough to take in part of the neighbours' states, so its weight in the filled states and at the Fermi level can be too high.", "The remaining notes are on the crystal's structure and ground state.", "Sm is calculated as trivalent, with its 4f electrons held in the core, so their moment and levels are left out. Its PAW file is pslibrary's, regenerated with an added f projector that was set by agreement with VASP."], "caution": "The crystal's structure or ground state is in some doubt; see the notes after the results.", "values": {"filled_shells": {"Sm 5d": {"electrons_per_atom": 2.3, "centre_eV": -2.44, "lower_mark_eV": -6.9, "upper_mark_eV": -0.4}, "Cu 3d": {"electrons_per_atom": 9.7, "centre_eV": -3.72, "lower_mark_eV": -4.4, "upper_mark_eV": -2.8}, "Ga 4s": {"electrons_per_atom": 1.1, "centre_eV": -6.71, "lower_mark_eV": -10.0, "upper_mark_eV": -2.4}, "Ga 4p": {"electrons_per_atom": 2.2, "centre_eV": -3.44, "lower_mark_eV": -8.2, "upper_mark_eV": -0.9}}, "states_at_the_fermi_level_per_eV_per_atom": 0.25, "mean_states_per_eV_per_atom_in_ranges_from_the_fermi_level": {"−1.5 to 0 eV": 0.38, "−0.3 to 0 eV": 0.29, "0 to 0.3 eV": 0.2, "0 to 1.5 eV": 0.27}, "shares_at_the_fermi_level_percent": {"Ga 4p": 44, "Sm 5d": 38, "Ga 4s": 7, "Cu 3d": 6, "the rest": 5}, "states_at_the_fermi_level_per_eV_per_atom_of_its_element": {"Sm 5d": 0.47, "Cu 3d": 0.068, "Ga 4s": 0.027, "Ga 4p": 0.18}}, "structure": {"cell": {"a": 4.15, "c": 10.444}, "sites": [["Sm", "2a", 0, 0, 0], ["Cu", "2a", 0, 0, 0.3665], ["Ga", "2a", 0, 0, 0.5917], ["Ga", "4b", 0, 0.5, 0.2474]], "relaxed_in": "r²SCAN", "starting_structure": "a measured one from the Crystallography Open Database"}, "ground_state": {"method": "r²SCAN", "program": "our DFT code", "energy_above_hull_meV_per_atom": 0, "magnetic_order_without_4f_moments": "none"}, "notes_on_the_results": {"notes": ["Within 1.5 eV of the Fermi level the density of states, per eV and atom and averaged over about 0.1 eV, is highest (0.56) at the lower end of that range. Within 1.5 eV of the Fermi level it is lowest (0.15) at +0.95 eV.", "The remaining notes are on the crystal's structure and ground state.", "Learned potentials relaxed some other structures of this formula and put them higher, and DFT didn't calculate them, so one may still be lower."]}, "run_times": {"this_property": ["Our DFT code, r²SCAN single point with density of states (5 atoms, 9×9×9 k-mesh, 17×17×17 k-mesh for the density of states): 56 s on 4 vCPUs (AMD EPYC)."]}}